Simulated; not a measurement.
{"formula": "ZnBe3Te4", "space_group": "P-43m", "property": "point defect", "of": {"defect": "F on Te's site"}, "method": {"name": "r²SCAN supercell at one k-point, searched from several starting structures in PBEsol, corrected for its size, and set against HSE06's band edges", "program": "VASP 6.6.1, with our DFT code for the band edges and the permittivity, and pydefect 0.10.1 for the correction", "known_error": "Twenty donors' levels were 0.15 eV from measured ones on average, but the seven deeper than 0.1 eV were 0.4 off and the worst 1.4; formation energies were 0.5 eV off for Schottky and Frenkel pairs, nearly all in halides, and a like calculation of neutral oxygen vacancies was 0.8 eV off."}, "notes": ["F₂ is taken as no richer than at 1000 K and 1 bar, and all else is at 0 K.", "The remaining notes are on the crystal's structure and ground state.", "The gap in r²SCAN is typically 20 to 30% too narrow, by our tests.", "With spin–orbit coupling a gap in r²SCAN is usually too narrow, so it needn't be nearer the real one than the gap without."], "caution": "Some of these results are doubtful; see the notes after them.", "values": {"host_band_gap_eV": 2.71, "stable_charges": [1, -1], "transition_levels": [{"charges": "+1/-1", "above_valence_band_eV": 1.37, "below_conduction_band_eV": 1.35}], "formation_energy_with_fermi_level_at_valence_band_top_eV": {"+1": 1.53, "0": 3.27, "-1": 4.27}, "formation_energy_with_fermi_level_in_mid_gap_eV": 2.89, "growth_for_these_energies": {"favours_the_defect": "most", "chemical_potentials_from_elements_at_0_K_eV": {"F": -5.25, "Te": -0.93}, "in_equilibrium_with": ["the phases into which the crystal would decompose, in its place", "elemental Be", "solid BeTe from the Materials Project", "solid BeF₂ from the Materials Project"]}, "capture_of_a_carrier": {"charge_before": 0, "captures": "electron", "zero_phonon_line_eV": 1.71, "relaxation_energy_eV": 1.36, "mean_phonon_energy_meV": 16, "huang_rhys_factor": 85.8, "classical_barrier_to_nonradiative_capture_eV": 0.02, "emission_peak_if_radiative_eV": null, "emission_width_at_300_K_eV": null}}, "structure": {"cell": {"a": 5.777}, "sites": [["Zn", "1a", 0, 0, 0], ["Be", "3c", 0, 0.5, 0.5], ["Te", "4e", 0.2595, 0.2595, 0.2595]], "relaxed_in": "r²SCAN", "starting_structure": "a calculated one, made by putting other elements into a structure from the Materials Project or the Crystallography Open Database and relaxing it with the learned potential PET-OMat"}, "ground_state": {"method": "r²SCAN", "program": "our DFT code", "energy_above_hull_meV_per_atom": 17, "magnetic_order": "none"}, "notes_on_the_results": {"notes": ["Charges from +1 to −1 were calculated, in a supercell of 48 atoms whose images lie 10.0 Å apart. There, at one mean-value k-point, away from Γ, VASP relaxed 15 defect structures with PBEsol, and then, with r²SCAN, the best at each charge that the defect held. A relaxation stops, often at its first step in the second functional, once it is predicted to gain under 4 meV more in the first or 8 meV in the second, and that gain is counted. One that runs out of steps may have up to 50 meV left. The size correction (after Kumagai and Oba) uses a static permittivity of 8.8.", "Aligned by the mean electrostatic potential, HSE06's valence-band top lies 0.28 eV below r²SCAN's, and its conduction-band bottom 0.17 eV above r²SCAN's, whose gap is 2.26 eV with the supercell's settings. These values leave out spin–orbit coupling, which narrows the ground state's gap by 0.28 eV. Unless it is said below, a deep level stays put while those edges move, so its depth changes by that edge's shift.", "The level (+1/−1) takes more than one electron at once (negative U), and there the charge 0 lies 0.37 eV higher.", "At a charge of +1, it has 2 Be at 1.61 Å, where Te had 3 Be at 2.47 Å and 1 Zn at 2.60 Å (of which 1 Zn is now 3.68 Å away and 1 Be is now 3.93 Å away), and lies 1.1 Å off the site. At a charge of −1, it has 2 Be at 1.60 Å, where Te had 3 Be at 2.47 Å and 1 Zn at 2.60 Å (of which 1 Zn is now 2.96 Å away and 1 Be is now 3.54 Å away), and lies 1.3 Å off the site, and one Zn atom has moved 1.5 Å off its site.", "These energies put the crystal 17 meV per atom above its competing phases of other formulas, which is within the functional's error, so it is taken as level with them, which narrows the chemical potentials' range or fixes them.", "At a charge of 0 the defect can capture an electron from the conduction-band bottom, which frees 1.71 eV. The atoms then move, by 10.0 amu^½ Å in mass-weighted distance, and give 1.36 eV to phonons, so the emission peaks at 0.36 eV. Of that relaxation, 0.07 eV is the correction for the cell's size, mostly for the ions' polarisation beyond it. The motion and its forces are only those within the cell. By the forces that set off that motion, the phonons' mean energy is 16 meV, and so the Huang–Rhys factor is 86. That makes the band 0.35 eV wide at half its height in the cold, and 0.63 eV at 300 K. The two states' parabolas cross 0.02 eV up, which is the classical barrier to capture without light. Any error in HSE06's gap passes into these energies. This capture is at the level (0/−1), 1.00 eV above the valence-band top and 1.71 eV below the conduction-band bottom. That isn't among the levels above, since the state at a charge of 0 misses being stable by 0.37 eV where it comes nearest. In that state, with one unpaired electron and 55% of the atoms' spin on one Zn and one Be, it has 2 Be at 1.61 Å, where Te had 3 Be at 2.47 Å and 1 Zn at 2.60 Å (of which 1 Zn is now 3.11 Å away and 1 Be is now 3.68 Å away), and lies 1.2 Å off the site. Stiff modes rule the phonons' mean energy, so the Huang–Rhys factor is a lower bound. By these energies so much of what the capture frees goes to phonons that it would hardly give light, so its peak and width are only for information. In our tests in GaN, this method's emission peaks were 0.15 to 0.9 eV too low.", "Only the nearest neighbours are listed, so longer bonds may be left out. HSE06 often makes so wide a gap too narrow, by a few tenths of an eV or, in the widest, by over 2 eV, so levels may lie further from one edge or both than is given, and one just inside the true gap may be missed. The edges' error also passes into the formation energies of charged states, and of those with a shallow or localised carrier."]}, "run_times": {"this_property": ["Our DFT code, r²SCAN single point (8 atoms, 54 k-points): 6 s on 4 vCPUs (AMD EPYC).", "Our DFT code, HSE06 single point (8 atoms, 54 k-points): 15 s on 16 vCPUs (AMD EPYC).", "Our DFT code, r²SCAN single point with band energies (8 atoms, 5×5×5 k-mesh, bands at 4 k-points): 8 s on 4 vCPUs (AMD EPYC).", "Our DFT code, r²SCAN DFPT Γ-point phonons, permittivity and Born charges with their ground state (8 atoms, 5×5×5 k-mesh, further k-points of its own for the field's response): 18 s on 16 vCPUs (AMD EPYC).", "pydefect, finite-size charge corrections, 19 runs: 2 to 3 s each on 4 vCPUs (AMD EPYC), summing to 43 s.", "Its runs, timed or not, include those on the perfect crystal, and any on an element, but not those behind its hull of competing phases."]}}